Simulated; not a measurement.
{"formula": "SiC", "space_group": "P6_3mc", "property": "vacancy", "of": {"defect": "Si vacancy", "site": ["Si", "2b", "1/3", "2/3", 0.25], "charge": 0}, "method": {"name": "r²SCAN supercell, relaxed in a fixed cell", "program": "our DFT code", "known_error": "In 25 pure metals the vacancy's energy was 0.3 eV from the measured one on average and up to 1.1 eV off, and five vacancies other than O's in compounds with a gap were 0.2 to 1.1 eV too low; no alloy or metallic compound was checked, and of magnetic compounds only two oxides, whose O vacancies were 0.3 and 0.9 eV too high."}, "notes": ["It is in a supercell of 96 atoms that repeats every 10.1 Å.", "In the compound the chemical potential of Si is at most its element's, and wherever it is lower, the vacancy costs less by as much.", "Only the neutral defect was calculated, though in a crystal with a gap a charged one may cost less.", "An element's sites are numbered in the order in which the structure lists them.", "The remaining notes are on the crystal's structure and ground state.", "A crystal with this formula and space group has been made, but this one began from another, predicted structure, and needn't have the same arrangement of atoms.", "The gap in r²SCAN is typically 20 to 30% too narrow, by our tests."], "caution": "The crystal's structure or ground state is in some doubt; see the notes after the results.", "structure": {"cell": {"a": 3.078, "c": 10.076}, "sites": [["Si", "2a", 0, 0, 0], ["Si", "2b", "1/3", "2/3", 0.25], ["C", "2a", 0, 0, 0.1874], ["C", "2b", "1/3", "2/3", 0.4381]], "relaxed_in": "r²SCAN", "starting_structure": "a calculated one from the Alexandria database"}, "values": {"formation_energy_with_its_atom_put_in_its_element_eV": 7.61, "the_same_with_no_atom_moved_eV": 8.38, "element_as": "Si (space group Fd-3m)", "change_of_net_moment_muB": 0.0}, "ground_state": {"method": "r²SCAN", "program": "our DFT code", "energy_above_hull_meV_per_atom": 0, "magnetic_order": "none"}, "notes_on_the_results": {"notes": ["Of the sites that DFT relaxed, the cheapest is Si2.", "Relaxing moves the nearest atoms: 4 C by 0.19 Å outwards.", "Some of its spins oppose each other, with up to 0.4 μB on one atom. The crystal's gap in r²SCAN is 2.60 eV, and the vacancy leaves 2.0 empty states in it, about 1.3 eV above the valence band, and 2.0 empty states in it, about 1.8 eV above the valence band.", "A learned potential (PET-OMat) gave DFT its first guesses, and found no other low minimum by pushing the atoms around this vacancy. Also relaxed: Si1, 0.06 eV higher (its largest move is C's 0.20 Å).", "The remaining notes are on the crystal's structure and ground state.", "Another structure of this formula is level with the crystal within the error of its estimate. The estimate rests on a stored DFT result in VASP's r²SCAN, shifted by a fit to the scale of our DFT code's r²SCAN. Only the shift depends on a structure that a learned potential relaxed."]}, "run_times": {"this_property": ["The learned potential PET-OMat, relaxations of a supercell with a vacancy (95 atoms, 2 defect positions): 47 s on 16 vCPUs (AMD EPYC).", "Our DFT code, r²SCAN relaxation in a fixed cell, 7 runs (2×2×2 k-mesh): from 69 s (95 atoms, 4 steps) to 8.0 min (95 atoms, spin-polarised, 5 steps) on 16 vCPUs, summing to 24 min.", "Our DFT code, r²SCAN single point, 6 runs (95 atoms, spin-polarised): from 31 s (2×2×2 k-mesh) to 4.0 min (3×3×3 k-mesh) on 16 vCPUs, summing to 9.1 min.", "Our DFT code, r²SCAN single point, 10 runs: from 2 s (8 atoms, 96 k-points) to 8.0 min (95 atoms, 2×2×2 k-mesh, spin-polarised) on 4 vCPUs (Intel Xeon), summing to 41 min.", "Our DFT code, r²SCAN relaxation in a fixed cell, with its SCF unconverged (95 atoms, 2×2×2 k-mesh, spin-polarised, 2 steps): 8.3 min on 16 vCPUs (Intel Xeon).", "Together these used 14 vCPU-hours.", "Its runs, timed or not, include those on the perfect crystal, but not any shared ones behind its element's energy."]}}